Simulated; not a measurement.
{"formula": "Pd3GaSn2", "space_group": "Cmcm", "property": "electric field gradients and quadrupole couplings", "method": {"name": "r²SCAN", "program": "our DFT code", "known_error": "In our tests on 74 crystals, 83 quadrupole couplings of various elements lay typically 10% from the measured ones, and within 25% four times in five, though small ones can be far off."}, "notes": ["The gradients are for atoms at rest. Vzz is the tensor's principal value of largest size. A coupling is the size of eQVzz/h, for the isotope's tabulated quadrupole moment Q (Stone, IAEA, INDC(NDS)-0833, 2021). A site's number counts its element's sites in the structure's order.", "Spin–orbit coupling is left out, which can move the gradients at and beside Sn. In our tests it moved some heavy elements' by next to nothing, and Bi's in Bi₂Se₃ by over half."], "caution": "Some of these results are doubtful; see the notes after them.", "values": {"sites": {"Pd1": {"Vzz_1e21_V_per_m2": -9.0, "asymmetry": 0.76, "isotope": "105Pd", "quadrupole_coupling_size_MHz": 144, "highest_NQR_line_MHz": 39.5}, "Pd2": {"Vzz_1e21_V_per_m2": -7.46, "asymmetry": 0.06, "isotope": "105Pd", "quadrupole_coupling_size_MHz": 119, "highest_NQR_line_MHz": 35.7}, "Ga": {"Vzz_1e21_V_per_m2": -4.49, "asymmetry": 0.01, "Vzz_axis": "along b", "isotope": "69Ga", "quadrupole_coupling_size_MHz": 18.6, "highest_NQR_line_MHz": 9.29}, "Sn": {"Vzz_1e21_V_per_m2": -7.06, "asymmetry": 0.8}}}, "structure": {"cell": {"a": 11.612, "b": 6.94, "c": 5.596}, "sites": [["Pd", "4a", 0, 0, 0], ["Pd", "8e", 0.3576, 0, 0], ["Ga", "4c", 0, 0.3068, 0.25], ["Sn", "8g", 0.1773, 0.8368, 0.25]], "relaxed_in": "r²SCAN", "starting_structure": "a calculated one from the Alexandria database"}, "ground_state": {"method": "r²SCAN", "program": "our DFT code", "energy_above_hull_meV_per_atom": 53, "magnetic_order": "none"}, "notes_on_the_results": {"notes": ["By Löwdin's projections, Ga's p orbital along the axis of Vzz holds 0.75 electrons, and the two across it 0.65 each on average. These counts move charge from anions to cations, so they compare only between sites with like neighbours, and to about 0.03 electron. In our tests an imbalance of under 0.2 electron followed the gradient poorly.", "The gradient at Pd1 and Pd2 is what is left of large parts that cancel. In our repeats of gradients over 0.3 × 10²¹ V/m² that passed our other checks, our DFT code's and VASP's sizes differed by over a quarter at 3 of 36 sites of Pd and 12 of 55 of Pt.", "At Pd1, Pd2 and Sn, a coarser mesh of k-points may change the gradient by up to a quarter, or by 0.04 × 10²¹ V/m² where it is small.", "Where the asymmetry is near 1, Vzz's sign and axis say little."]}, "run_times": {"this_property": ["Our DFT code, r²SCAN single point with electric field gradients (12 atoms, 864 k-points): 35 s on 16 vCPUs (Intel Xeon).", "Our DFT code, r²SCAN single point with electric field gradients (12 atoms, 360 k-points): 59 s on 4 vCPUs (Intel Xeon).", "Our DFT code, r²SCAN single point (12 atoms, 360 k-points): 88 s on 4 vCPUs (Intel Xeon).", "Together these used 19 vCPU-minutes."]}}